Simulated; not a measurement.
{"formula": "Pd5S2", "space_group": "C2/c", "property": "electric field gradients and quadrupole couplings", "method": {"name": "r²SCAN", "program": "dft", "known_error": "In our tests on 74 crystals, 83 quadrupole couplings of various elements lay typically 10% from the measured ones, and within 25% four times in five, though small ones can be far off."}, "notes": ["The gradients are for atoms at rest. Vzz is the tensor's principal value of largest size. A coupling is the size of eQVzz/h, for the isotope's tabulated quadrupole moment Q (Stone, IAEA, INDC(NDS)-0833, 2021). A site's number counts its element's sites in the structure's order."], "caution": "Some of these results are doubtful; see the notes after them.", "values": {"sites": {"Pd1": {"Vzz_1e21_V_per_m2": null}, "Pd2": {"Vzz_1e21_V_per_m2": null}, "Pd3": {"Vzz_1e21_V_per_m2": null}, "S": {"Vzz_1e21_V_per_m2": 1.48, "asymmetry": 0.96, "Vzz_axis": "at 85° to its shortest bond (to Pd)", "isotope": "33S", "quadrupole_coupling_size_MHz": 2.48, "highest_NQR_line_MHz": 1.42}}}, "structure": {"cell": {"a": 13.492, "b": 5.828, "c": 5.487, "beta": 98.43}, "sites": [["Pd", "4e", 0, 0.137, 0.25], ["Pd", "8f", 0.0995, 0.4424, 0.9295], ["Pd", "8f", 0.2196, 0.1331, 0.2648], ["S", "8f", 0.1183, 0.1838, 0.6163]], "relaxed_in": "r²SCAN", "starting_structure": "a calculated one from the Alexandria database"}, "ground_state": {"method": "r²SCAN", "program": "dft", "energy_above_hull_meV_per_atom": 59, "magnetic_order": "none"}, "notes_on_the_results": {"notes": ["In 10²¹ V/m², Vzz comes out as +4.08 (asymmetry 0.20) at Pd1, +6.1 (asymmetry 0.57) at Pd2 and −4.16 (asymmetry 0.95) at Pd3. That isn't given as a value, since it's what is left of large parts that cancel, on which our codes have disagreed.", "By Löwdin's projections, S's p orbital along the axis of Vzz holds 1.46 electrons, and the two across it 1.47 each on average. These counts move charge from anions to cations, so they compare only between sites with like neighbours, and to about 0.03 electron. In our tests an imbalance of under 0.2 electron followed the gradient poorly.", "Where the asymmetry is near 1, Vzz's sign and axis say little."]}, "run_times": {"this_property": ["r²SCAN single point with electric field gradients, 2 runs (14 atoms): 11 s (420 k-points) and 28 s (960 k-points) on 16 vCPUs (AMD EPYC).", "r²SCAN single point (14 atoms, 420 k-points): 20 s on 16 vCPUs (AMD EPYC).", "Together these used 16 vCPU-minutes."]}}